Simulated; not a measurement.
{"formula": "Tl3Er2TmS6", "space_group": "C2/m", "property": "Bader charges", "method": {"name": "r²SCAN+rVV10, with Bader's analysis of the density", "program": "our DFT code", "known_error": "In our tests on ten compounds of lanthanides with 4f in the core, our DFT code's charge on the lanthanide was 0.03 to 0.08 e higher than VASP's, and no other element's differed by more."}, "notes": ["A Bader charge is not an oxidation state: in a salt it's usually smaller, and in an alloy it also counts how the atoms share the space.", "Our own script averages the atoms' charges, and gives any maximum of the density on a bond between two like atoms of a non-metal or metalloid to those atoms.", "The values leave out spin–orbit coupling.", "The remaining notes are on the crystal's structure and ground state.", "Er and Tm are calculated as trivalent, with their 4f electrons held in the core, so those moments and levels are left out. Their PAW files are pslibrary's, regenerated with an added f projector that was set by agreement with VASP.", "Tm's empty 4f level may really lie below the conduction band, and narrow the gap.", "The gap in r²SCAN+rVV10 is typically 20 to 30% too narrow, by our tests.", "With spin–orbit coupling a gap in r²SCAN+rVV10 is usually too narrow, so it needn't be nearer the real one than the gap without.", "The ground state's values with spin–orbit coupling are our DFT code's without it, plus the changes that VASP finds in r²SCAN, since our DFT code can't add it with our PAW files that hold 4f electrons in the core."], "caution": "The crystal's structure or ground state is in some doubt; see the notes after the results.", "structure": {"cell": {"a": 6.821, "b": 11.816, "c": 7.803, "beta": 106.95}, "sites": [["Tl", "2a", 0, 0, 0], ["Tl", "4g", 0, 0.3331, 0], ["Er", "4h", 0, 0.1667, 0.5], ["Tm", "2d", 0, 0.5, 0.5], ["S", "4i", 0.2339, 0, 0.6978], ["S", "8j", 0.2319, 0.334, 0.6975]], "relaxed_in": "r²SCAN+rVV10", "starting_structure": "a calculated one from the Alexandria database"}, "values": {"mean_charges_e": {"Tl": 0.62, "Er": 1.96, "Tm": 1.97, "S": -1.29}, "mean_basin_volumes_Å3": {"Tl": 28.9, "Er": 14.8, "Tm": 14.4, "S": 28.4}}, "ground_state": {"method": "r²SCAN+rVV10", "program": "our DFT code", "energy_above_hull_meV_per_atom": 0, "magnetic_order_without_4f_moments": "none"}, "notes_on_the_results": {"notes": ["The remaining notes are on the crystal's structure and ground state.", "The ground state's band edges weren't searched for again with spin–orbit coupling, so its gap with that may be too wide."]}, "run_times": {"this_property": ["Our DFT code, r²SCAN+rVV10 single point with Bader charges (12 atoms, 160 k-points): 37 s on 16 vCPUs (Intel Xeon)."]}}